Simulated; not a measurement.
{"formula": "Ag8ZnAl2", "space_group": "C2/m", "property": "plasma frequency and Fermi velocity", "method": {"name": "r²SCAN", "program": "The DFT code and BoltzTraP2 26.3.1", "known_error": "In our tests on 28 metals, its plasma frequencies missed the measured ones by 13% in the median and were mostly too high, most of all in the magnets Fe and FeSn, at 1.7 and 2.6 times the measured."}, "notes": ["BoltzTraP2 interpolated the bands from 7082 irreducible k-points. The sums over the Fermi surface are at 300 K, without spin–orbit coupling. The plasma frequency is Drude's, unscreened. All electrons are taken to have one mean free path λ, which isn't calculated. Correlations that make electrons heavier are left out."], "values": {"plasma_frequency_eV": 6.96, "rms_fermi_velocity_1e5_m_per_s": 11.1, "resistivity_times_mean_free_path_1e-16_ohm_m2": 11.9, "lowest_plasma_frequency_eV": 6.46, "highest_plasma_frequency_eV": 7.21, "resistivity_times_mean_free_path_along_best_axis_1e-16_ohm_m2": 11.1, "resistivity_times_mean_free_path_along_worst_axis_1e-16_ohm_m2": 13.4}, "structure": {"cell": {"a": 14.247, "b": 4.169, "c": 6.416, "beta": 107.35}, "sites": [["Ag", "4i", 0.0966, 0, 0.4539], ["Ag", "4i", 0.1795, 0, 0.921], ["Ag", "4i", 0.3582, 0, 0.8023], ["Ag", "4i", 0.4538, 0, 0.2687], ["Zn", "2a", 0, 0, 0], ["Al", "4i", 0.2771, 0, 0.3578]], "relaxed_in": "r²SCAN", "starting_structure": "a calculated one from the Alexandria database"}, "ground_state": {"method": "r²SCAN", "program": "dft", "energy_above_hull_meV_per_atom": 29, "magnetic_order": "none"}, "notes_on_the_results": {"notes": ["The plasma frequency is 7.21 eV along b, 7.18 at 17° from [101] and 6.46 at 26° from c, with a root mean square of 6.96. On their own k-mesh, these sums have 0.25 states per eV and atom at the Fermi level.", "The resistivity times λ is 11.1 × 10⁻¹⁶ Ω m² along b, 11.4 at 15° from [101] and 13.4 at 24° from c, with a harmonic mean of 11.9."]}, "run_times": {"this_property": ["r²SCAN single point with band energies, 20 runs (11 atoms, 240 k-points): from 13 s (bands at 121 k-points) to 41 s (bands at 320 k-points) on 16 vCPUs, summing to 7.2 min.", "BoltzTraP2, band interpolation and Boltzmann transport, 4 runs (11 atoms): from 17 s (6 bands, 121 irreducible k-points) to 82 s (7 bands, 2,577 irreducible k-points) on 4 vCPUs (AMD EPYC), summing to 2.2 min.", "BoltzTraP2, band interpolation and Boltzmann transport (11 atoms, 7 bands, 7,082 irreducible k-points): 2.2 min on 32 vCPUs (AMD EPYC).", "Together these used 3.2 vCPU-hours."]}}